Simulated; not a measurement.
{"formula": "BeTe", "space_group": "F-43m", "property": "point defect", "of": {"defect": "Mg on Be's site"}, "method": {"name": "DD-RSH-CAM supercell at one k-point, with the atoms held where r²SCAN left them after a search in PBEsol, and corrected for its size", "program": "VASP 6.6.1, with our DFT code for the band gap and the permittivities, and pydefect 0.10.1 for the correction", "known_error": "This sort of defect wasn't checked systematically, but donors' levels deeper than 0.1 eV were 0.4 eV from measured ones on average, and anion vacancies' 0.2 eV."}, "notes": ["An electron that might trap itself beside it wasn't sought. Only the nearest neighbours are listed, so longer bonds may be left out.", "The remaining notes are on the crystal's structure and ground state.", "The gap in r²SCAN is typically 20 to 30% too narrow, by our tests.", "With spin–orbit coupling a gap in r²SCAN is usually too narrow, so it needn't be nearer the real one than the gap without."], "structure": {"cell": {"a": 5.658}, "sites": [["Be", "4a", 0, 0, 0], ["Te", "4c", 0.25, 0.25, 0.25]], "relaxed_in": "r²SCAN", "starting_structure": "a calculated one from the Materials Project"}, "values": {"host_band_gap_eV": 2.94, "stable_charges": [0], "transition_levels": []}, "ground_state": {"method": "r²SCAN", "program": "our DFT code", "energy_above_hull_meV_per_atom": 0, "magnetic_order": "none"}, "notes_on_the_results": {"notes": ["Charges from +2 to −2 were calculated, in a supercell of 54 atoms whose images lie 12.0 Å apart. There, at one mean-value k-point, away from Γ, VASP relaxed 13 defect structures with PBEsol, and then, with r²SCAN, the best at each charge that the defect held. A relaxation stops, often at its first step in the second functional, once it is predicted to gain under 4 meV more in the first or 8 meV in the second, and that gain is counted. One that runs out of steps may have up to 50 meV left. The size correction (after Kumagai and Oba) uses a static permittivity of 8.2.", "VASP then ran DD-RSH-CAM on one of the defect's structures and on the perfect cell, with the atoms held. Those are the states that were stable in r²SCAN or might become so, and the hybrid hasn't tested any other charge. The valence-band top is the perfect cell's highest level, moved by r²SCAN's step from its k-point to the true top, and the gap of 2.9 eV is DD-RSH-CAM's by our DFT code. These values leave out spin–orbit coupling, which narrows the ground state's gap by 0.29 eV. DD-RSH-CAM's share of exact exchange falls from 100% at short range to 14% at long range, which is the inverse of the crystal's electronic permittivity, and is half way between at 0.4 Å.", "The defect is neutral at every Fermi level, with no level found in the gap. No positive state was found to be stable in the gap. No negative state was found to be stable in the gap.", "Counting from the valence-band top, the study from r²SCAN's energies, in HSE06's gap of 2.7 eV, has no level in the gap.", "At a charge of 0, it has 4 Te at 2.64 Å, where Be had 4 Te at 2.45 Å."]}, "run_times": {"this_property": ["Our DFT code, r²SCAN DFPT permittivity and Born charges with their ground state (2 atoms, 6×6×6 k-mesh, 6×6×6 k-mesh for the density and further k-points of its own for the field's response): 8 s on 4 vCPUs (AMD EPYC).", "Our DFT code, RPA@r²SCAN dielectric matrix at one q-point with its ground state (2 atoms, 2×2×2 k-mesh, 407 empty bands, 150 eV screening cutoff): 3 s on 4 vCPUs (AMD EPYC).", "Our DFT code, DD-RSH-CAM single point (2 atoms, 6×6×6 k-mesh): 4 s on 16 vCPUs (AMD EPYC).", "Our DFT code, r²SCAN single point (2 atoms, 6×6×6 k-mesh): 3 s on 4 vCPUs (Intel Xeon).", "Our DFT code, HSE06 single point (2 atoms, 6×6×6 k-mesh): 4 s on 16 vCPUs (Intel Xeon).", "Our DFT code, r²SCAN single point with band energies (2 atoms, 7×7×7 k-mesh, bands at 4 k-points): 6 s on 4 vCPUs (Intel Xeon).", "Our DFT code, r²SCAN DFPT Γ-point phonons, permittivity and Born charges with their ground state (2 atoms, 6×6×6 k-mesh, 6×6×6 k-mesh for the density and further k-points of its own for the field's response): 9 s on 4 vCPUs (Intel Xeon).", "pydefect, finite-size charge corrections, 12 runs: 2 s each on 4 vCPUs (AMD EPYC), summing to 24 s.", "Its runs, timed or not, include those on the perfect crystal, and the semilocal search for the defect's structures."]}}